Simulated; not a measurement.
{"formula": "Cu3Al", "space_group": "Fm-3m", "property": "surface energy and work function", "of": {"face": "(1 1 0)", "termination": "Cu3Al, with Cu3Al at 2.04 Å beneath it as cut"}, "method": {"name": "r²SCAN on a slab", "program": "dft", "known_error": "In our r²SCAN tests, work functions were 0.2 eV too low on average and up to 0.7 (37 faces of 16 crystals), and five elements' mean surface energies within 21% of measurement; compounds' are untested."}, "notes": ["The surface stress is rough: in our test on one face of a metal, it went from 0.8 to 1.9 N/m with the mesh and the thickness.", "The cut breaks 33.8 Cu–Al (2.50 to 2.89 Å) and 33.8 Cu–Cu (2.50 to 2.89 Å) bonds per nm², for the two new faces together.", "The slab is bare and stoichiometric. A learned potential (PET-OMat) chose its cut and starting positions, from which r²SCAN relaxed it. A reconstruction may have been missed, and no other thickness was tried.", "The remaining notes are on the crystal's structure and ground state.", "A real form can lie above another if it is made at high pressure or temperature. DFT can also misrank two forms, as r²SCAN puts rutile above anatase, and hcp Co above bcc."], "structure": {"cell": {"a": 5.781}, "sites": [["Cu", "4a", 0, 0, 0], ["Cu", "8c", 0.25, 0.25, 0.25], ["Al", "4b", 0.5, 0.5, 0.5]], "relaxed_in": "r²SCAN", "starting_structure": "a calculated one from the Materials Project", "slab": {"atoms": 28, "thickness_A": 14.3, "surface_cell": {"a": 4.09, "b": 5.78, "gamma": 90.0}}}, "values": {"surface_energy_J_per_m2": 1.59, "work_function_eV": 4.82, "tensile_surface_stress_averaged_over_directions_N_per_m": 2.2, "outer_atoms_move_out_from_slab_middle_A": {"Cu": -0.06, "Al": 0.11}}, "ground_state": {"method": "r²SCAN", "program": "dft", "energy_above_hull_meV_per_atom": 17, "magnetic_order": "none"}, "notes_on_the_results": {"notes": ["The remaining notes are on the crystal's structure and ground state.", "The crystal lies 17 meV per atom above another structure of this formula, one from the Materials Project in space group Pmmn."]}, "run_times": {"this_property": ["The learned potential PET-OMat, first guess at the structure, which DFT may not use (4 atoms): 6 s on 4 vCPUs (Intel Xeon).", "The learned potential PET-OMat, screening and relaxations of candidate slabs, 3 runs (at most 112 atoms): from 27 s (1 face) to 2.1 min (7 faces) on 16 vCPUs, summing to 3.1 min.", "r²SCAN relaxation in a fixed cell, 5 runs (cell with vacuum): from 32 s (20 atoms, 81 k-points, 4 steps) to 2.9 min (40 atoms, 54 k-points, 4 steps) on 16 vCPUs (AMD EPYC), summing to 8.2 min.", "r²SCAN single point, 7 runs: from 26 s (8 atoms, 2,240 k-points) to 80 s (40 atoms, 112 k-points, cell with vacuum) on 16 vCPUs, summing to 5.4 min.", "r²SCAN single point, 3 runs (4 atoms): from 32 s (3,920 k-points) to 62 s (4,480 k-points) on 4 vCPUs (AMD EPYC), summing to 2.1 min.", "Together these used 4.6 vCPU-hours.", "These runs were for 5 cuts of its faces together."]}}